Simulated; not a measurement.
{"formula": "LaIrP2", "space_group": "R-3m", "property": "band gap", "method": {"name": "HSE06, without phonons or spin–orbit coupling, but for the values that name the coupling", "program": "dft", "known_error": "In our tests HSE06 closed several narrow gaps, of up to 0.3 eV, and an optical one of 0.75 eV. A zero can also be false where the real crystal has a lower symmetry."}, "caution": "The crystal's structure or ground state is in some doubt; see the notes after the results.", "values": {"band_gap_eV": 0.0, "band_gap_with_spin_orbit_eV": 0.0}, "structure": {"cell": {"a": 3.925, "c": 16.82}, "sites": [["La", "3a", 0, 0, 0], ["Ir", "3b", 0, 0, 0.5], ["P", "6c", 0, 0, 0.2242]], "relaxed_in": "r²SCAN", "starting_structure": "a calculated one from the Alexandria database"}, "ground_state": {"method": "r²SCAN", "program": "dft", "energy_above_hull_meV_per_atom": 78, "band_gap_eV": 0.0, "band_gap_with_spin_orbit_eV": 0.0, "magnetic_order": "none"}, "notes_on_the_results": {"notes": ["The valence and conduction bands overlap, by at least 0.07 eV.", "When HSE06 is made self-consistent with spin–orbit coupling, any gap is still under 0.05 eV.", "The remaining notes are on the crystal's structure and ground state.", "The ground state's bands, in r²SCAN, touch or overlap only slightly, and that functional can close a real gap."]}, "run_times": {"this_property": ["HSE06 single point with band energies (4 atoms, 196 k-points, bands at 5 k-points): 10 s on 16 vCPUs (AMD EPYC).", "HSE06+SOC single point (4 atoms, 196 k-points): 32 s on 16 vCPUs (AMD EPYC).", "Together these used 11 vCPU-minutes."]}}